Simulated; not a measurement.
{"formula": "Sc2FeSi2", "space_group": "P4/mbm", "property": "magnetic ground state among collinear orders", "method": {"name": "r²SCAN", "program": "dft", "known_error": "On metals of V to Ni other than oxides and halides in our tests, it told rightly whether a magnet has a net moment or is an antiferromagnet in 82 of 96, made strong magnets' net moments 14% too large on average, and gave moments to 13 of 22 that have no magnetic order. Its competing phases and elements may have used any of our builds. Put on one zero, their energies agreed within 0.13 meV per atom in nine of ten, but about one magnetic run in fifty ended in another state."}, "notes": ["The moments are spins alone, and a site's is that within a sphere whose radius is about 0.4 of its atom's shortest bond.", "r²SCAN puts the magnetic metals Cr, Fe and Co too low in energy beside many of their compounds, so one that has been made can seem unstable, most of all where that element is among its competing phases.", "Plain r²SCAN's moments in the antiferromagnetic metals that we tested were about right where the measured ones are large, but 1 to 2 μB too high where those are about 2 μB or less. Plain r²SCAN also gives moments, small or large, to many metals that have no magnetic order."], "caution": "Some of these results are doubtful; see the notes after them.", "values": {"magnetic_order": "antiferromagnetic", "kind_of_order_is_decided_in_this_method": true, "net_moment_μB_per_formula_unit": 0.0, "site_moments_μB": {"Sc": [0.04, -0.04, 0.0], "Fe": [2.36, -2.36], "Si": [0.05, -0.05, 0.0]}, "list_of_orders": [{"order": "the ground state's order (spins opposed in none of the Fe–Fe pairs at 4.08 Å, half at 4.48 Å and all at 6.33 Å)", "energy_meV_per_magnetic_atom": -28}, {"order": "spins opposed in none of the Fe–Fe pairs at 4.08 Å, all at 4.48 Å and none at 6.33 Å", "energy_meV_per_magnetic_atom": -15.0}, {"order": "spins opposed in none of the Fe–Fe pairs at 4.08 Å, half at 4.48 Å and half at 6.33 Å", "energy_meV_per_magnetic_atom": -11.2}, {"order": "parallel spins", "energy_meV_per_magnetic_atom": 0}, {"order": "spins opposed in all of the Fe–Fe pairs at 4.08 Å, half at 4.48 Å and all at 6.33 Å", "energy_meV_per_magnetic_atom": 47}]}, "structure": {"cell": {"a": 6.323, "c": 4.108}, "sites": [["Sc", "4g", 0.1722, 0.6722, 0], ["Fe", "2b", 0, 0, 0.5], ["Si", "4h", 0.3647, 0.8647, 0.5]], "relaxed_in": "r²SCAN", "starting_structure": "a calculated one from the Alexandria database"}, "ground_state": {"method": "r²SCAN", "program": "dft", "energy_above_hull_meV_per_atom": 76}, "notes_on_the_results": {"notes": ["By their coarse meshes of k-points, the list's energies can be several meV off.", "The crystal lies 76 meV per atom above another structure of this formula, one from the Materials Project in space group C2/m.", "Spins are parallel out to 4.11 Å, and opposed in half of the Fe–Fe pairs at 4.47 Å and in half at 6.07 Å. The spins form alternating (110) layers, 4.5 Å apart.", "This is the lowest state found from 14 collinear starts. The list's distances and energies, per Fe, are from rougher runs with fewer k-points, on the structure relaxed from parallel spins. With the two compared states relaxed and with the full k-points, this state lies 36 meV per Fe below parallel spins. The list leaves out further states, from +60 up.", "In its magnetic order, a distortion strains the crystal by up to 0.2%, which is averaged out in the structure that is given."]}}